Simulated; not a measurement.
{"formula": "VF4", "space_group": "I4/mmm", "property": "effective masses", "method": {"name": "r²SCAN+U+rVV10 without spin–orbit coupling or phonons, as the bare bands' conductivity masses, averaged over each edge's carriers at 300 K", "program": "The DFT code and BoltzTraP2 26.3.1"}, "notes": ["A carrier's mass is the harmonic mean over directions.", "The distance to the next band is the least at one k-point, among the states within 0.1 eV of the edge.", "The masses are averaged over magnetic domains.", "The moments are held in their order, which a real crystal may have lost at 300 K. Another order, even of nearly the same energy, can halve or double a heavy mass.", "Values are capped at 50 mₑ. A heavier mass is only rough, and the interpolation's noise can make it far too light.", "These masses can depend strongly on the U, and with the same U two codes differed by a quarter in one of our tests. Real carriers in such a crystal may hop as small polarons, which are left out.", "The remaining notes are on the crystal's structure and ground state.", "In our tests on five chlorides and bromides, the gap in r²SCAN with a U was up to 1.5 eV too narrow. We have tested no fluoride, whose gap may be several eV too narrow.", "r²SCAN+U+rVV10 can choose the wrong magnetic order, or give one to a crystal that really has none.", "A U can give moments to a compound with one d electron that really has none, as it does the metal SrVO₃, and VO₂, whose ions really pair."], "caution": "Some of these results are doubtful; see the notes after them.", "structure": {"cell": {"a": 3.835, "c": 7.966}, "sites": [["V", "2a", 0, 0, 0], ["F", "4c", 0, 0.5, 0], ["F", "4e", 0, 0, 0.2174]], "relaxed_in": "r²SCAN+U+rVV10 (U = 1 eV on V)", "starting_structure": "a calculated one from the Open Quantum Materials Database"}, "values": {"electron_mass_mₑ": 27, "electron_masses_by_direction_mₑ": {"in the ab plane": 31, "along c": 21}, "electron_density_of_states_mass_mₑ": 30, "effective_density_of_conduction_states_at_300_K_per_cm3": 4.1e+21, "distance_to_the_next_conduction_band_of_its_spin_eV": 0.0, "hole_mass_mₑ": 5.4, "hole_masses_by_direction_mₑ": {"in the ab plane": 3.6, "along c": "over 50"}, "hole_density_of_states_mass_mₑ": 11, "effective_density_of_valence_states_at_300_K_per_cm3": 9.4e+20, "distance_to_the_next_valence_band_of_its_spin_eV": 2.2}, "ground_state": {"method": "r²SCAN+U+rVV10", "program": "dft", "energy_above_hull_meV_per_atom": 0, "magnetic_order": "antiferromagnetic"}, "notes_on_the_results": {"notes": ["Holes: 3.59 mₑ in the ab plane and 34000 along c, with a harmonic mean of 5.38. Their density-of-states mass, with all bands and valleys, is 11.2 mₑ. At the edge's own wavevector, the next band of its spin lies 2.36 eV lower. Among the states within 0.1 eV of the edge, that vertical distance falls to about 2.20 eV.", "The gap of these bands, 1.92 eV, is well under HSE06's, 3.85, but HSE06 can overstate the gaps of such compounds, so either may be the nearer.", "The magnetic cell is twice as large as the crystal's primitive cell. That folds the bands, so the next band can be the same one, brought from another wavevector."], "on_the_method": {"known_error": "We have no test on magnets or on bands as narrow as its electrons' and holes', whose masses depend strongly on the functional and the U, and whose real carriers often hop as small polarons."}}, "run_times": {"this_property": ["r²SCAN+U+rVV10 single point with band energies, 6 runs (10 atoms, 300 k-points, spin-polarised): from 6 s (bands at 6 k-points) to 21 s (bands at 83 k-points) on 16 vCPUs, summing to 85 s.", "BoltzTraP2, band interpolation and Boltzmann transport (10 atoms, 6 bands, 342 irreducible k-points): 9 s on 4 vCPUs (AMD EPYC).", "Together these used 23 vCPU-minutes."]}}